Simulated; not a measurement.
{"material": "amorphous Zn₆₉Sn₂₄Al₇ oxide", "nominal_atomic_percent": {"Al": 3.08, "O": 56.04, "Sn": 10.55, "Zn": 30.33}, "how_its_cells_were_made": "The learned potential PET-MAD-S 1.6 cooled 6 melts of about 99 atoms (starting temperature 3100 to 3500 K) at 67 to 230 K/ps, with its pressure corrected to DFT's, to 45% of their starting temperature, and then to 300 K in a few ps. VASP, in r²SCAN+rVV10 without spin, then relaxed each glass's atoms and volume at 0 K. Springs kept the hot anions from pairing. So fast a quench leaves more disorder than a real glass has, and the composition may really crystallise or unmix.", "cell": "Number 6 of 6. One cell's values scatter about the glass's.", "atoms_in_the_cell": {"Al": 2, "O": 55, "Sn": 11, "Zn": 30}, "structure": {"method": "A learned potential's quench, last relaxed in r²SCAN+rVV10 by our DFT code.", "cubic_cell_side_angstrom": 10.618, "positions_angstrom": {"Al": [[9.19, 3.25, 9.06], [1.78, 9.78, 3.36]], "O": [[10.3, 10.35, 7.83], [5.06, 9.99, 8.56], [1.66, 8.38, 9.07], [2.3, 0.7, 7.75], [9.33, 1.1, 1.97], [3.6, 9.24, 6.23], [0.43, 10.21, 10.49], [6.15, 7.53, 7.01], [8.48, 4.01, 4.0], [1.59, 5.38, 8.29], [0.14, 5.72, 2.47], [8.37, 4.09, 7.75], [1.98, 0.11, 1.92], [2.05, 2.87, 2.68], [4.95, 8.98, 1.7], [4.32, 0.89, 3.19], [1.72, 0.34, 4.7], [2.77, 3.61, 5.71], [1.02, 8.02, 6.15], [8.6, 7.28, 4.98], [3.51, 6.24, 6.13], [7.06, 1.2, 3.67], [7.52, 9.88, 6.91], [0.09, 2.28, 5.68], [0.18, 2.73, 8.4], [2.52, 7.73, 0.97], [3.03, 8.57, 3.61], [6.4, 0.5, 0.84], [1.56, 2.16, 0.11], [4.2, 5.82, 9.08], [7.34, 3.55, 1.33], [8.42, 9.57, 9.86], [3.07, 5.79, 3.36], [2.21, 5.07, 0.38], [7.66, 9.09, 2.44], [8.39, 1.78, 9.52], [5.61, 6.49, 3.78], [6.03, 9.44, 4.63], [6.37, 7.79, 10.27], [5.47, 3.75, 3.75], [2.98, 3.12, 8.57], [9.88, 7.47, 0.36], [10.33, 5.14, 5.71], [5.66, 2.37, 8.94], [3.66, 0.44, 10.46], [5.24, 4.3, 6.56], [4.93, 1.05, 6.32], [0.3, 8.84, 3.09], [4.52, 3.01, 0.89], [8.0, 6.24, 2.12], [5.06, 5.86, 1.3], [9.95, 4.26, 10.29], [9.53, 7.37, 8.03], [9.47, 10.21, 4.82], [7.63, 2.2, 6.1]], "Sn": [[4.13, 1.18, 8.54], [10.18, 8.71, 9.36], [5.98, 10.37, 2.74], [3.47, 4.78, 7.49], [4.04, 7.32, 2.33], [3.26, 1.66, 1.53], [1.28, 3.87, 9.73], [5.55, 9.45, 6.67], [4.33, 5.02, 4.76], [9.13, 3.57, 5.88], [6.48, 4.99, 2.44]], "Zn": [[8.23, 2.51, 2.76], [9.42, 5.53, 0.98], [9.49, 5.77, 3.96], [7.07, 7.83, 3.97], [9.3, 9.99, 2.91], [10.18, 8.37, 4.98], [0.29, 6.36, 7.09], [8.33, 0.24, 8.31], [1.78, 4.74, 2.34], [2.04, 9.29, 7.41], [4.17, 4.67, 0.09], [1.65, 2.52, 6.99], [7.87, 7.93, 0.79], [5.74, 6.98, 8.77], [0.41, 1.12, 1.23], [8.33, 0.47, 0.42], [6.25, 2.37, 0.19], [2.35, 9.58, 0.16], [5.59, 9.55, 10.42], [3.64, 0.31, 5.05], [7.8, 0.35, 5.31], [0.67, 7.48, 1.74], [2.72, 7.71, 5.27], [6.58, 3.21, 7.5], [0.14, 0.31, 6.02], [1.6, 2.46, 4.42], [0.77, 0.89, 9.08], [2.43, 6.74, 9.79], [5.86, 2.22, 4.92], [8.07, 7.76, 6.89]]}}, "density": {"method": "The volume that VASP's r²SCAN+rVV10 gave after the learned potential's quench.", "known_error": "It was 4% from the measured density (root mean square) in 45 oxide glasses and dense films.", "g_per_cm3": 5.83}, "thermal_conductivity": {"method": "Calculated by the harmonic theory of Allen and Feldman, in r²SCAN+rVV10 without spin, by our plane-wave PAW DFT code. That relaxed the cell's atoms again at its volume, to 0.003 eV/Å, and found its force constants by perturbation theory, at 500 eV and Γ. They were interpolated to 4×4×4 wavevectors, with the long-ranged forces of the Born charges. A mode's diffusivity sums its couplings to the others by the heat flux, and we gave that sum's delta function a Gaussian's standard deviation of 1 meV, which is four spacings of the lower half of the modes. The modes have Bose–Einstein statistics, and the structure is frozen at every temperature. Anharmonicity, the long free paths of sound waves, any electrons' heat and a film's interfaces are left out.", "known_error": "It usually reads low, and it failed its check on films. For about 55 bulk oxide glasses at room temperature, it gave a median 0.8 of the measured value, and 0.65 to 1.1 for eight in ten. About a quarter of those were measured as diffusivities, which we multiplied by our own heat capacities. For 19 oxide and nitride films the median was 0.8 too, but that range was 0.5 to 1.6, and it predicted the changes between one laboratory's films no better than assuming none. In–Zn and In–Ga–Zn oxides read 0.45 to 0.75, and no oxide of Hf or Zr could be checked. Other temperatures are nearly unchecked, and the cold values can be much lower still, as Si₃N₄'s was at 100 K.", "at_300_k_w_per_m_k": 0.765, "along_x_y_and_z_at_300_k_w_per_m_k": [0.741, 0.73, 0.825], "by_temperature_w_per_m_k": {"100 K": 0.443, "150 K": 0.576, "200 K": 0.664, "250 K": 0.724, "300 K": 0.765, "400 K": 0.815, "500 K": 0.842, "600 K": 0.857}}, "dielectric_response": {"method": "Perturbation theory in r²SCAN+rVV10 by our DFT code, on a shifted 2×2×2 mesh, with the ions' part from the harmonic modes at Γ. One soft mode can dominate that part in a cell.", "known_error": "These weren't themselves checked against measurements. In 356 oxide cells both constants were a median 2% above those of a method in VASP, whose static constant erred by about 25% against measured oxides. That one was 1.6 to 1.8 times too high for five of nine films with much La or Zr, and only 0.4 to 0.6 of the four highest measured constants, those of Nb₂O₅, SrTa₂O₆, LaLuO₃ and a bismuth borate.", "electronic_dielectric_constant": 4.1, "static_dielectric_constant": 13.2, "mean_born_charges_e": {"Al": 2.71, "O": -2.04, "Sn": 3.91, "Zn": 2.13}}, "notes_on_the_results": {"remarks": ["1 of the 6 melts showed Bragg peaks at first, and ended amorphous only when cooled again, faster."]}, "run_times": ["r²SCAN+rVV10 relaxation, perturbation theory with a field and Allen–Feldman sums in our DFT code (98 atoms): 595 s on 16 vCPUs (AMD EPYC)."]}